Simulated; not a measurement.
{"formula": "C12H10CoN6O6", "space_group": "P2_1/c", "property": "relaxed structure and formation energy", "method": {"name": "r²SCAN+rVV10", "program": "dft", "known_error": "On molecular and organic crystals with hydrogen in our tests, none with a Hubbard U, it put 14 formation energies 0.1 eV per atom below their measured enthalpies, and made volumes 5% too small, on average. Its competing phases and elements may have used any of our builds. Put on one zero, their energies agreed within 0.13 meV per atom in nine of ten, but about one magnetic run in fifty ended in another state."}, "notes": ["The hull is built from a list of measured and predicted phases of these elements, in the same method. Most of those were relaxed by a learned potential and then loosely by DFT, which in a few left the potential's cell as it was.", "In our tests the cohesive energies of 22 transition metals missed by 0.4 eV per atom on average, and a compound carries its elements' errors in proportion.", "The formation energy leaves out zero-point energy, which matters with so much hydrogen.", "An organic compound can lie far above the hull and still keep, since its bonds change only over high barriers.", "The groups are judged by their atoms' distances, and leave out bonds to metals.", "A label such as C1 counts that element's sites, in the structure's order.", "The formation energy is relative to ferromagnetic fcc Co (lower in r²SCAN+rVV10 than its usual form), graphite, O₂ molecules, N₂ molecules and H₂ molecules.", "Our list of phases has no other structure of this formula, so none was compared.", "Without a U, the gap in r²SCAN+rVV10 of a compound with moments on an open d shell can be several times too narrow.", "r²SCAN+rVV10 can choose the wrong magnetic order, or give one to a crystal that really has none."], "caution": "Some of these results are doubtful; see the notes after them.", "values": {"formation_energy_eV_per_atom": -0.352, "energy_above_hull_meV_per_atom": 216, "cohesive_energy_eV_per_atom": 5.12, "band_gap_eV": 1.61, "gap_is_direct": false, "least_direct_gap_eV": 1.63, "density_g_per_cm3": 1.88, "volume_Å3_per_atom": 9.93, "magnetic_order": "ferromagnetic", "kind_of_order_is_decided_in_this_method": false, "net_moment_μB_per_formula_unit": 3.0, "covalent_groups_of_non_metals_per_formula_unit": {"C12H6N6O4": 1, "H2O": 2}, "dimensions_of_bonding": 2, "is_polar": false, "nearest_neighbours_Å": {"O–H": 0.97, "C–H": 1.08, "C–O": 1.25, "C–N": 1.32, "C–C": 1.39, "Co–O": 2.06}, "neighbours": {"Co": "4 O (2 at 2.06 and 2 at 2.10 Å) and 2 N at 2.10 Å [CoO₄N₂ octahedron, angles 84 to 96°]", "C1": "2 O at 1.25 and 1.26 Å (127° apart) and 1 C at 1.51 Å", "C2 and C5": "1 H at 1.08 Å and 2 N at 1.32 to 1.36 Å (N–C–N 109 to 114°)", "C3": "1 H at 1.08 Å and 2 C at 1.39 Å (C–C–C 121°)", "C4": "3 C (2 at 1.39 and 1 at 1.51 Å)", "C6": "2 C at 1.39 Å and 1 N at 1.41 Å", "O1": "2 H at 0.97 and 0.99 Å (112° apart) and 1 Co at 2.10 Å", "O2": "1 C at 1.26 Å", "O3": "1 C at 1.25 Å and 1 Co at 2.06 Å (C–O–Co 126°)", "N1": "2 C at 1.32 and 1.36 Å (104° apart) and 1 Co at 2.10 Å", "N2": "2 C at 1.34 and 1.41 Å and 1 N at 1.36 Å", "N3": "1 C at 1.32 Å and 1 N at 1.36 Å (C–N–N 103°)", "H1": "1 O at 0.99 Å, facing 1 O at 1.72 Å (O–H···O 163°)", "H2": "1 O at 0.97 Å, facing 1 O at 2.05 Å (O–H···O 141°)", "H3, H4 and H5": "1 C at 1.08 Å"}, "lowest_mixture_of_other_formulas": [{"formula": "NH4CH2O2N", "space_group": "Ibam", "share_of_atoms": 0.524, "formation_energy_eV_per_atom": -0.731, "structure_is_from": "the Materials Project"}, {"formula": "C", "share_of_atoms": 0.272}, {"formula": "CoCO3", "space_group": "R-3c", "share_of_atoms": 0.114, "formation_energy_eV_per_atom": -1.426, "structure_is_from": "the Materials Project"}, {"formula": "N2", "space_group": "P4_2/mnm", "share_of_atoms": 0.076, "formation_energy_eV_per_atom": -0.047, "structure_is_from": "the Materials Project"}, {"formula": "Co3O4", "space_group": "Fd-3m", "share_of_atoms": 0.013, "formation_energy_eV_per_atom": -1.409, "structure_is_from": "the Materials Project"}], "energy_above_that_mixture_meV_per_atom": 216}, "structure": {"cell": {"a": 7.071, "b": 9.737, "c": 10.273, "beta": 100.68}, "sites": [["Co", "2a", 0, 0, 0], ["C", "4e", 0.2024, 0.0688, 0.273], ["C", "4e", 0.2615, 0.0258, 0.7955], ["C", "4e", 0.3103, 0.0142, 0.5138], ["C", "4e", 0.3577, 0.0369, 0.3904], ["C", "4e", 0.3622, 0.6402, 0.4217], ["C", "4e", 0.4503, 0.5221, 0.1219], ["O", "4e", 0.0103, 0.2158, 0.9964], ["O", "4e", 0.1054, 0.1764, 0.2776], ["O", "4e", 0.1819, 0.5174, 0.6808], ["N", "4e", 0.238, 0.532, 0.4076], ["N", "4e", 0.3929, 0.5451, 0.2444], ["N", "4e", 0.4598, 0.6525, 0.325], ["H", "4e", 0.0696, 0.2412, 0.4267], ["H", "4e", 0.0775, 0.2395, 0.0845], ["H", "4e", 0.1611, 0.0188, 0.5252], ["H", "4e", 0.1921, 0.1186, 0.7536], ["H", "4e", 0.3776, 0.7103, 0.5043]], "relaxed_in": "r²SCAN+rVV10", "before_relaxation": {"source": "a measured one from the Crystallography Open Database", "space_group": "P2_1/c", "cell": {"a": 7.134, "b": 9.882, "c": 10.3, "beta": 100.48}, "sites": [["Co", "2a", 0, 0, 0], ["C", "4e", 0.2012, 0.0634, 0.2745], ["C", "4e", 0.2679, 0.0256, 0.7968], ["C", "4e", 0.313, 0.01, 0.5142], ["C", "4e", 0.3584, 0.0327, 0.3902], ["C", "4e", 0.3575, 0.6408, 0.4171], ["C", "4e", 0.4526, 0.5214, 0.1211], ["O", "4e", 0.0297, 0.2116, 0.9999], ["O", "4e", 0.1061, 0.1679, 0.2816], ["O", "4e", 0.1815, 0.5172, 0.6808], ["N", "4e", 0.2401, 0.5336, 0.4065], ["N", "4e", 0.3946, 0.5454, 0.2446], ["N", "4e", 0.456, 0.6531, 0.3219], ["H", "4e", 0.0247, 0.247, 0.427], ["H", "4e", 0.125, 0.2287, 0.0602], ["H", "4e", 0.1867, 0.0161, 0.5251], ["H", "4e", 0.2084, 0.1045, 0.7615], ["H", "4e", 0.3683, 0.7018, 0.4869]]}}, "measured": ["Measured at an unlisted temperature: a = 7.134 Å, b = 9.882 Å, c = 10.300 Å and β = 100.48° (Cai et al., Acta Crystallographica C, 2020; COD 2021954). The relaxed volume is 2.7% smaller. In the measured cell, the relaxed fractional coordinates put every atom but H within 0.15 Å of its measured place, and every H within 0.47 Å. A measured place of H is often rough, above all where it was found with X-rays, which hardly see H and put it too near the atom that it is bonded to."], "notes_on_the_results": {"notes": ["DFT reaches this structure both by itself and after a learned potential has taken the relaxation's first steps. No distortion of lower symmetry was looked for, except any that an order of spins or orbitals brings, so the crystal may be unstable against one.", "The strongest bonds, judged by their lengths, form layers, and the shortest contact between those is O–H at 1.72 Å. Between atoms other than H it is O–O at 2.68 Å.", "The magnetic order is undecided, since the lowest states are too close to rank with confidence. The spins lie 7.1 Å or more apart and hardly couple, so they would be paramagnetic at all but the lowest temperatures.", "The band gap is indirect, from Γ to the zone-boundary point k = (0.5, 0, 0). Both edges of the gap belong to the minority spin. The least direct gap within one spin lies at the zone-boundary point k = (0.5, 0, 0). Here k is in the reciprocal axes of the conventional cell."]}, "run_times": {"relaxation_and_ground_state": ["The learned potential PET-OMat, first guess at the structure, which DFT may not use (70 atoms): 29 s on 4 vCPUs (AMD EPYC).", "r²SCAN+rVV10 single point, 12 runs: from 8 s (70 atoms, 12 k-points, light settings) to 30 s (140 atoms, 6 k-points, spin-polarised, light settings) on 16 vCPUs (AMD EPYC), summing to 4.1 min.", "r²SCAN+rVV10 relaxation, 5 runs (70 atoms, spin-polarised): from 35 s (16 k-points, 2 steps) to 98 s (12 k-points, 16 steps) on 16 vCPUs (AMD EPYC), summing to 5.7 min.", "r²SCAN+rVV10 single point with band energies, 2 runs (70 atoms, 60 k-points, spin-polarised): 80 s (bands at 26 k-points) and 85 s (bands at 63 k-points) on 16 vCPUs (AMD EPYC).", "Together these used 3.4 vCPU-hours."]}}